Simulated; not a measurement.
{"formula": "Mg7Pd", "space_group": "R-3m", "property": "orbital make-up of the electronic states", "method": {"name": "r²SCAN, with Löwdin's projections of the states", "program": "our DFT code", "known_error": "In our tests on 61 crystals, our DFT code and VASP agreed within 0.05 eV on a centre and 1 point on a share nine times in ten, but another choice of orbitals often changes a share by 10 to 60% of itself, and typically moves a centre by 0.1 eV, or by 0.3 for an early metal's d and 0.7 for a metal's p."}, "notes": ["Our DFT code projects the states on free atoms' orbitals, made orthogonal by Löwdin's method, and our own script averages over energy, so counts and shares are approximate.", "A shell's centre is the mean energy of the middle 80% of its filled states, over all its element's atoms, and its marks are the means around their 10% and 90% points. Its count includes its share of the bonds, so a formally empty shell has one too.", "Energies are from the Fermi level, and states are counted down to −12 eV. A shell may have gaps between its marks, so its centre is a mean and needn't be a level. Weight in a distant band can pull a mark far out, and the centre too.", "Densities of states are of both spins, and are converged to about 5%, except beside narrow peaks and in dips. Those at the Fermi level are averaged over about 0.1 eV, so beside a steep edge they take in its tail."], "caution": "Some of these results are doubtful; see the notes after them.", "values": {"filled_shells": {"Pd 4d": {"electrons_per_atom": 9.7, "centre_eV": -3.1, "lower_mark_eV": -3.8, "upper_mark_eV": -2.2}}, "states_at_the_fermi_level_per_eV_per_atom": 0.29, "mean_states_per_eV_per_atom_in_ranges_from_the_fermi_level": {"−1.5 to 0 eV": 0.35, "−0.3 to 0 eV": 0.3, "0 to 0.3 eV": 0.28, "0 to 1.5 eV": 0.36}, "shares_at_the_fermi_level_percent": {"Pd 4d": 4, "the rest": 96}, "states_at_the_fermi_level_per_eV_per_atom_of_its_element": {"Pd 4d": 0.088}}, "structure": {"cell": {"a": 4.845, "c": 23.675}, "sites": [["Mg", "3a", 0, 0, 0], ["Mg", "6c", 0, 0, 0.1308], ["Mg", "6c", 0, 0, 0.2518], ["Mg", "6c", 0, 0, 0.3835], ["Pd", "3b", 0, 0, 0.5]], "relaxed_in": "r²SCAN", "starting_structure": "a calculated one from the Alexandria database"}, "ground_state": {"method": "r²SCAN", "program": "our DFT code", "energy_above_hull_meV_per_atom": 58, "magnetic_order": "none"}, "notes_on_the_results": {"notes": ["Within 1.5 eV of the Fermi level the density of states, per eV and atom and averaged over about 0.1 eV, is highest (0.45) at +1.45 eV. Within 1.5 eV of the Fermi level it is lowest (0.28) at +0.20 eV.", "The rest of the states lies in shells that aren't named, such as most elements' outer s, or in no orbital, as between the atoms. At the Fermi level it is so large that the named shells are a poor description. Most metals' empty p shells aren't projected on, so their neighbours' counts and shares take in part of that weight."]}, "run_times": {"this_property": ["Our DFT code, r²SCAN single point with density of states (8 atoms, 9×9×9 k-mesh, 16×16×16 k-mesh for the density of states): 13 s on 16 vCPUs (AMD EPYC)."]}}